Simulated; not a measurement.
{"formula": "Na2UI6", "space_group": "R-3", "property": "altermagnetism and spin splitting", "method": {"name": "r²SCAN+rVV10", "program": "dft", "known_error": "Its classing of a given order agreed with a second analysis for all 137 antiferromagnets in our tests, so it is as sure as the calculated order and structure."}, "notes": ["These values belong to the calculated collinear order, which may well not be the real one, and another order would have others.", "The values leave out spin–orbit coupling.", "The remaining notes are on the crystal's structure and ground state.", "A partly filled 5f shell has several states in r²SCAN, and a calculation can end in one that is up to 0.1 eV per atom above the lowest, with another gap and another ranking of the magnetic orders.", "The moments on uranium are the spins alone, without the orbital moment, which opposes the spin and is usually as large or larger. The real moments on uranium, and their order, may be quite different, or they may vanish.", "r²SCAN puts the filled 5f levels of uranium too high and the empty ones too low, so the real gap may be much wider than r²SCAN's, as it was by 1.5 to 2 eV in our tests of three dioxides.", "With spin–orbit coupling a gap in r²SCAN+rVV10 is usually too narrow, so it needn't be nearer the real one than the gap without.", "r²SCAN+rVV10 can choose the wrong magnetic order, or give one to a crystal that really has none."], "caution": "The crystal's structure or ground state is in some doubt; see the notes after the results.", "values": {"is_altermagnet": false, "largest_spin_moment_within_a_sphere_μB": 2.09}, "structure": {"cell": {"a": 7.714, "c": 20.765}, "sites": [["Na", "6c", 0, 0, 0.3311], ["U", "3a", 0, 0, 0], ["I", "18f", 0.005, 0.3201, 0.0853]], "relaxed_in": "r²SCAN+rVV10", "starting_structure": "a calculated one from the Materials Project"}, "ground_state": {"method": "r²SCAN+rVV10", "program": "dft", "energy_above_hull_meV_per_atom": 0, "magnetic_order": "antiferromagnetic", "kind_of_order_is_decided_in_this_method": false}, "notes_on_the_results": {"notes": ["In the calculated order, spins are opposed in 2/3 of the U–U pairs at 7.71 Å and in 1/3 at 8.23 Å. The real crystal's pattern can be another.", "It isn't an altermagnet, since a translation takes one spin's atoms to the other's, which makes the two spins' bands the same at every k-point. None of the orders that were searched is one.", "The remaining notes are on the crystal's structure and ground state.", "The magnetic order is undecided, since the states that were compared may fill their orbitals differently.", "In its magnetic order, a distortion strains the crystal by up to 0.4% and shifts atoms by up to 0.01 Å, which is averaged out in the structure that is given.", "The ground state's band edges weren't searched for again with spin–orbit coupling, so its gap with that may be too wide."]}}